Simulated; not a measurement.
{"formula": "NbGe2", "space_group": "P6_222", "property": "surface energy and work function", "of": {"face": "(1 0 -1 0)", "terminations": ["Nb, with 2 Ge at 0.70 Å beneath it as cut", "2 Ge, with Ge at 0.70 Å beneath it as cut"]}, "method": {"name": "r²SCAN on a slab", "program": "dft", "known_error": "In our r²SCAN tests, work functions were 0.2 eV too low on average and up to 0.7 (37 faces of 16 crystals), and five elements' mean surface energies within 21% of measurement; compounds' are untested."}, "notes": ["The surface stress is rough: in our test on one face of a metal, it went from 0.8 to 1.9 N/m with the mesh and the thickness.", "The cut breaks 26.7 Nb–Ge (2.68 to 2.91 Å), 20.7 Ge–Ge (2.66 to 2.91 Å) and 5.9 Nb–Nb (3.36 Å) bonds per nm², for the two new faces together.", "The slab's two sides differ, so its energy and stress are their means, and any pair of numbers is in the order of the terminations.", "The slab is bare and stoichiometric. A learned potential (PET-OMat) chose its cut and starting positions, from which r²SCAN relaxed it, with its middle held. A reconstruction may have been missed, and no other thickness was tried."], "values": {"mean_surface_energy_J_per_m2": 1.69, "work_function_eV": [3.78, 4.55], "mean_tensile_surface_stress_averaged_over_directions_N_per_m": 1.4, "outer_atoms_move_out_from_slab_middle_A": [{"Nb": -0.36}, {"Ge": -0.11}]}, "structure": {"cell": {"a": 4.981, "c": 6.773}, "sites": [["Nb", "3c", 0.5, 0, 0], ["Ge", "6i", 0.1633, 0.3266, 0]], "relaxed_in": "r²SCAN", "starting_structure": "a calculated one from the Materials Project", "slab": {"atoms": 27, "thickness_A": 12.9, "surface_cell": {"a": 4.98, "b": 6.77, "gamma": 90.0}}}, "ground_state": {"method": "r²SCAN", "program": "dft", "energy_above_hull_meV_per_atom": 0, "magnetic_order": "none"}, "notes_on_the_results": {"notes": ["Another cut of this face gives 1.66 J/m².", "Another cut of this face gives 1.61 J/m², as the mean of its two sides."]}, "run_times": {"this_property": ["The learned potential PET-OMat, first guess at the structure, which DFT may not use (9 atoms): 11 s on 4 vCPUs (AMD EPYC).", "The learned potential PET-OMat, screening and relaxations of candidate slabs, 3 runs (at most 112 atoms): from 31 s (1 face) to 2.4 min (14 faces) on 16 vCPUs, summing to 3.7 min.", "r²SCAN relaxation in a fixed cell, 5 runs (cell with vacuum): from 2.4 min (18 atoms, 64 k-points, 6 steps) to 30 min (54 atoms, 24 k-points, 7 steps) on 16 vCPUs, summing to 54 min.", "r²SCAN single point, 6 runs: from 33 s (18 atoms, 121 k-points, cell with vacuum) to 3.4 min (45 atoms, 49 k-points, cell with vacuum) on 16 vCPUs, summing to 10 min.", "r²SCAN single point, 3 runs (9 atoms): from 48 s (1,210 k-points) to 3.8 min (1,408 k-points) on 4 vCPUs (AMD EPYC), summing to 7.9 min.", "Together these used 19 vCPU-hours.", "These runs were for 5 cuts of its faces together."]}}